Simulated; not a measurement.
{"formula": "MoNiPt2", "space_group": "Pmmn", "property": "relaxed structure and formation energy", "method": {"name": "r²SCAN", "program": "dft", "known_error": "On alloys and other crystals with few anions or none in our tests, it missed measured formation enthalpies by 0.05 eV per atom and volumes by 1.5% on average. Its competing phases and elements may have used any of our builds. Put on one zero, their energies agreed within 0.13 meV per atom in nine of ten, but about one magnetic run in fifty ended in another state."}, "notes": ["A learned potential took the relaxation's first steps, and DFT finished it. No distortion of lower symmetry was looked for, except any that an order of spins or orbitals brings, so the crystal may be unstable against one.", "The values with spin–orbit coupling rest on a further run, with no atom moved. All the others leave it out.", "The hull is built from a list of measured and predicted phases of these elements, in the same method. Most of those were relaxed by a learned potential and then loosely by DFT, which in a few left the potential's cell as it was.", "In our tests the cohesive energies of 22 transition metals missed by 0.4 eV per atom on average, and a compound carries its elements' errors in proportion.", "The states at the Fermi level are averaged over about 0.1 eV.", "The formation energy is relative to bcc Mo, ferromagnetic fcc Ni and fcc Pt.", "Our list of phases has no other structure of this formula, so none was compared."], "values": {"formation_energy_eV_per_atom": -0.28, "energy_above_hull_meV_per_atom": 10, "cohesive_energy_eV_per_atom": 5.69, "band_gap_eV": 0.0, "states_at_fermi_level_per_eV_per_atom": 0.89, "unenhanced_sommerfeld_coefficient_mJ_per_K2_per_mol_of_atoms": 2.09, "density_g_per_cm3": 16.09, "volume_Å3_per_atom": 14.06, "magnetic_order": "none", "kind_of_order_is_decided_in_this_method": false, "list_of_orders": [{"order": "parallel spins", "energy_meV_per_magnetic_atom": -1.5}, {"order": "no moments", "energy_meV_per_magnetic_atom": 0}], "formation_energy_with_spin_orbit_eV_per_atom": -0.274, "band_gap_with_spin_orbit_eV": 0.0, "states_at_fermi_level_with_spin_orbit_per_eV_per_atom": 0.87, "dimensions_of_bonding": 3, "is_polar": false, "nearest_neighbours_Å": {"Mo–Pt": 2.64, "Ni–Pt": 2.64}, "neighbours": {"Mo": "8 Pt (2 at 2.64, 4 at 2.71 and 2 at 2.81 Å) and 4 Ni (2 at 2.66 and 2 at 2.68 Å) [anticuboctahedron]", "Ni": "8 Pt (2 at 2.64, 4 at 2.71 and 2 at 2.79 Å) and 4 Mo (2 at 2.66 and 2 at 2.68 Å) [anticuboctahedron]", "Pt": "4 Mo (1 at 2.64, 2 at 2.71 and 1 at 2.81 Å), 4 Ni (1 at 2.64, 2 at 2.71 and 1 at 2.79 Å) and 4 Pt (1 at 2.67, 1 at 2.69 and 2 at 2.76 Å) [anticuboctahedron]"}, "shortest_distances_of_other_pairs_Å": {"Mo–Mo": 3.77, "Ni–Ni": 3.78}, "lowest_mixture_of_other_formulas": [{"formula": "MoPt2", "space_group": "Immm", "share_of_atoms": 0.75, "formation_energy_eV_per_atom": -0.387, "structure_is_from": "the Materials Project"}, {"formula": "Ni", "share_of_atoms": 0.25}], "energy_above_that_mixture_meV_per_atom": 10}, "structure": {"origin_choice": 2, "cell": {"a": 4.433, "b": 5.356, "c": 4.737}, "sites": [["Mo", "2a", 0.25, 0.25, 0.1544], ["Ni", "2b", 0.25, 0.75, 0.1564], ["Pt", "4e", 0.25, 0.501, 0.6744]], "relaxed_in": "r²SCAN", "before_relaxation": {"source": "a calculated one, made by putting other elements into a structure from the Materials Project or the Crystallography Open Database and relaxing it with the learned potential PET-OMat", "space_group": "Pmmn", "origin_choice": 2, "cell": {"a": 4.439, "b": 5.408, "c": 4.764}, "sites": [["Mo", "2a", 0.25, 0.25, 0.1559], ["Ni", "2b", 0.25, 0.75, 0.1545], ["Pt", "4e", 0.25, 0.5004, 0.6751]]}}, "notes_on_the_results": {"notes": ["No state is clearly lower than this one, of those found from eight collinear starts. The list's distances and energies, per Mo, are from rougher runs with fewer k-points, on the structure relaxed from parallel spins. With the full k-points, and relaxed only where that promised a gain, this state lies 0.2 meV per Mo above parallel spins. That is so slight that the simpler state is shown by convention."]}, "run_times": {"relaxation_and_ground_state": ["The learned potential PET-OMat, first guess at the structure, which DFT may not use (8 atoms): 14 s on 4 vCPUs (AMD EPYC).", "r²SCAN single point, 15 runs (8 atoms): from 10 s (300 k-points, light settings) to 1.8 min (300 k-points, spin-polarised, light settings) on 4 vCPUs (AMD EPYC), summing to 7.7 min.", "r²SCAN single point, 7 runs (spin-polarised): from 13 s (16 atoms, 150 k-points, light settings) to 36 s (16 atoms, 144 k-points, light settings) on 16 vCPUs (AMD EPYC), summing to 3.1 min.", "r²SCAN relaxation, 2 runs (8 atoms): 10 s (336 k-points, 5 steps) and 14 s (784 k-points, 3 steps) on 16 vCPUs (AMD EPYC).", "r²SCAN single point with band energies (8 atoms, 420 k-points, bands at 330 k-points): 9 s on 16 vCPUs (AMD EPYC).", "r²SCAN single point with density of states (8 atoms, 216 k-points, 1,728-point k-mesh for the density of states): 9 s on 16 vCPUs (AMD EPYC).", "r²SCAN+SOC single point with density of states (8 atoms, 216 k-points, 1,728-point k-mesh for the density of states): 36 s on 16 vCPUs (AMD EPYC).", "Together these used 1.7 vCPU-hours."]}}